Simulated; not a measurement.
{"formula": "C24H26Cr", "space_group": "P-1", "property": "Bader charges", "method": {"name": "r²SCAN+rVV10, with Bader's analysis of the density", "program": "our DFT code", "known_error": "In our tests on over 100 crystals, our DFT code's and VASP's mean charges of an element differed by 0.01 e in the median, and by about 0.3 e at most, in perchlorates, where our DFT code's match a calculation with all the electrons."}, "notes": ["Sites are numbered by element in the order of the structure's list, and are given only where an element's atoms differ by 0.05 e or more.", "A Bader charge is not an oxidation state: in a salt it's usually smaller, and in an alloy it also counts how the atoms share the space.", "Our own script averages the atoms' charges, and gives any maximum of the density on a bond between two like atoms of a non-metal or metalloid to those atoms.", "The remaining notes are on the crystal's structure and ground state.", "Without a U, the gap in r²SCAN+rVV10 of a compound with moments on an open d shell can be several times too narrow.", "r²SCAN+rVV10 can choose the wrong magnetic order, or give one to a crystal that really has none."], "values": {"mean_charges_e": {"Cr": 1.2, "C": -0.08, "H": 0.03}, "charges_of_unlike_sites_e": {"C1": 0.0, "C2": -0.05, "C3": -0.04, "C4": -0.16, "C5": -0.13, "C6": -0.05, "C7": -0.12, "C8": -0.14, "C9": -0.02, "C10": -0.06, "C11": -0.16, "C12": 0.0}, "mean_basin_volumes_Å3": {"Cr": 13.0, "C": 10.3, "H": 7.1}}, "structure": {"cell": {"a": 7.25, "b": 8.342, "c": 8.544, "alpha": 70.46, "beta": 75.21, "gamma": 71.9}, "sites": [["Cr", "1a", 0, 0, 0], ["C", "2i", 0.1692, 0.1329, 0.2448], ["C", "2i", 0.1777, 0.3547, 0.8446], ["C", "2i", 0.1886, 0.4171, 0.671], ["C", "2i", 0.219, 0.0674, 0.0928], ["C", "2i", 0.2258, 0.1725, 0.9198], ["C", "2i", 0.2443, 0.3016, 0.5699], ["C", "2i", 0.2872, 0.8877, 0.0933], ["C", "2i", 0.2853, 0.0537, 0.8156], ["C", "2i", 0.3069, 0.7371, 0.249], ["C", "2i", 0.2921, 0.1209, 0.6403], ["C", "2i", 0.3166, 0.8768, 0.9254], ["C", "2i", 0.3834, 0.7134, 0.8696], ["H", "2i", 0.0714, 0.0637, 0.3469], ["H", "2i", 0.097, 0.2729, 0.2159], ["H", "2i", 0.135, 0.4452, 0.9212], ["H", "2i", 0.1546, 0.5574, 0.6115], ["H", "2i", 0.1635, 0.7285, 0.3283], ["H", "2i", 0.3752, 0.6127, 0.2183], ["H", "2i", 0.2499, 0.3552, 0.4348], ["H", "2i", 0.3023, 0.1131, 0.2941], ["H", "2i", 0.3173, 0.6094, 0.9587], ["H", "2i", 0.3333, 0.0322, 0.562], ["H", "2i", 0.3452, 0.7368, 0.7467], ["H", "2i", 0.3991, 0.7516, 0.3242], ["H", "2i", 0.4566, 0.338, 0.1419]], "relaxed_in": "r²SCAN+rVV10", "starting_structure": "a measured one from the Crystallography Open Database"}, "ground_state": {"method": "r²SCAN+rVV10", "program": "our DFT code", "energy_above_hull_meV_per_atom": 122, "magnetic_order": "antiferromagnetic"}, "notes_on_the_results": {"notes": ["The basins leave out 2% of the cell, where the density is under 0.001 electrons per bohr³.", "The remaining notes are on the crystal's structure and ground state.", "The spins lie 7.3 Å or more apart and hardly couple, so they would be paramagnetic at all but the lowest temperatures."]}, "run_times": {"this_property": ["Our DFT code, r²SCAN+rVV10 single point with Bader charges (102 atoms, 48 k-points, spin-polarised): 2.0 min on 16 vCPUs (AMD EPYC)."]}}